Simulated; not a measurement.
{"formula": "BaBi2Mo4O16", "space_group": "C2/c", "property": "Bader charges", "method": {"name": "r²SCAN, with Bader's analysis of the density", "program": "our DFT code", "known_error": "In our tests on over 100 crystals, our DFT code's and VASP's mean charges of an element differed by 0.01 e in the median, and by about 0.3 e at most, in perchlorates, where our DFT code's match a calculation with all the electrons."}, "notes": ["Sites are numbered by element in the order of the structure's list, and are given only where an element's atoms differ by 0.05 e or more.", "A Bader charge is not an oxidation state: in a salt it's usually smaller, and in an alloy it also counts how the atoms share the space.", "Our own script averages the atoms' charges, and gives any maximum of the density on a bond between two like atoms of a non-metal or metalloid to those atoms.", "The values leave out spin–orbit coupling.", "The remaining notes are on the crystal's structure and ground state.", "With spin–orbit coupling a gap in r²SCAN is usually too narrow, so it needn't be nearer the real one than the gap without."], "caution": "The crystal's structure or ground state is in some doubt; see the notes after the results.", "values": {"mean_charges_e": {"Ba": 1.74, "Bi": 2.13, "Mo": 2.74, "O": -1.06}, "charges_of_unlike_sites_e": {"O1": -0.91, "O2": -0.98, "O3": -1.14, "O4": -1.14, "O5": -0.97, "O6": -1.12, "O7": -1.11, "O8": -1.09}, "mean_basin_volumes_Å3": {"Ba": 24.8, "Bi": 16.6, "Mo": 10.0, "O": 14.8}}, "structure": {"cell": {"a": 5.324, "b": 12.87, "c": 19.54, "beta": 91.58}, "sites": [["Ba", "4e", 0, 0.0291, 0.25], ["Bi", "8f", 0.0023, 0.1489, 0.4615], ["Mo", "8f", 0.003, 0.2609, 0.8483], ["Mo", "8f", 0.0185, 0.4415, 0.0915], ["O", "8f", 0.1173, 0.4178, 0.3317], ["O", "8f", 0.1197, 0.1419, 0.8232], ["O", "8f", 0.1501, 0.3279, 0.049], ["O", "8f", 0.1645, 0.246, 0.5715], ["O", "8f", 0.2082, 0.307, 0.713], ["O", "8f", 0.2366, 0.149, 0.1368], ["O", "8f", 0.2351, 0.4856, 0.4641], ["O", "8f", 0.2455, 0.4578, 0.6063]], "relaxed_in": "r²SCAN", "starting_structure": "a calculated one from the Materials Project"}, "ground_state": {"method": "r²SCAN", "program": "our DFT code", "energy_above_hull_meV_per_atom": 0, "magnetic_order": "none"}, "notes_on_the_results": {"notes": ["The remaining notes are on the crystal's structure and ground state.", "The ground state's band edges weren't searched for again with spin–orbit coupling, so its gap with that may be too wide.", "Without spin–orbit coupling, a wide gap in r²SCAN of an oxide of Bi is typically within about 10% of the measured edge of absorption."]}, "run_times": {"this_property": ["Our DFT code, r²SCAN single point with Bader charges (46 atoms, 54 k-points): 45 s on 16 vCPUs (AMD EPYC)."]}}